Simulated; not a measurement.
{"formula": "Sr3Y3MgSe8", "space_group": "R-3m", "property": "orbital make-up of the electronic states", "method": {"name": "r²SCAN+rVV10, with Löwdin's projections of the states", "program": "our DFT code", "known_error": "In our tests on 61 crystals, our DFT code and VASP agreed within 0.05 eV on a centre and 1 point on a share nine times in ten, but another choice of orbitals often changes a share by 10 to 60% of itself, and typically moves a centre by 0.1 eV, or by 0.3 for an early metal's d and 0.7 for a metal's p."}, "notes": ["Our DFT code projects the states on free atoms' orbitals, made orthogonal by Löwdin's method, and our own script averages over energy, so counts and shares are approximate.", "A shell's centre is the mean energy of the middle 80% of its filled states, over all its element's atoms, and its marks are the means around their 10% and 90% points. Its count includes its share of the bonds, so a formally empty shell has one too.", "Energies are from the Fermi level, and states are counted down to −17 eV. A shell may have gaps between its marks, so its centre is a mean and needn't be a level. Weight in a distant band can pull a mark far out, and the centre too.", "Densities of states are of both spins, and are converged to about 5%, except beside narrow peaks and in dips. Those at the Fermi level are averaged over about 0.1 eV, so beside a steep edge they take in its tail.", "The rest of the states lies in shells that aren't named, such as most elements' outer s, or in no orbital, as between the atoms. Most metals' empty p shells aren't projected on, so their neighbours' counts and shares take in part of that weight.", "The empty d shell of Sr is projected on for the shares, and not for the counts.", "The d shells of Sr and Y are wide enough to take in part of the neighbours' states, so their weight in the filled states and at the Fermi level can be too high.", "These states are calculated without spin–orbit coupling, which would split Se 4p."], "structure": {"cell": {"a": 8.249, "c": 21.142}, "sites": [["Sr", "9d", 0.5, 0, 0.5], ["Y", "9e", 0.5, 0, 0], ["Mg", "3a", 0, 0, 0], ["Se", "6c", 0, 0, 0.2563], ["Se", "18h", 0.1638, 0.8362, 0.074]], "relaxed_in": "r²SCAN+rVV10", "starting_structure": "a calculated one from the Alexandria database"}, "values": {"filled_shells": {"Y 4d": {"electrons_per_atom": 1.9, "centre_eV": null, "lower_mark_eV": null, "upper_mark_eV": -1.2}, "Se 4p": {"electrons_per_atom": 5.0, "centre_eV": -3.99, "lower_mark_eV": -5.3, "upper_mark_eV": -2.7}}, "states_at_the_fermi_level_per_eV_per_atom": 0.21, "mean_states_per_eV_per_atom_in_ranges_from_the_fermi_level": {"−1.5 to 0 eV": 0.044, "−0.3 to 0 eV": 0.19, "0 to 0.3 eV": 0.25, "0 to 1.5 eV": 0.34}, "shares_at_the_fermi_level_percent": {"Y 4d": 60, "Sr 4d": 30, "Se 4p": 6, "the rest": 5}, "states_at_the_fermi_level_per_eV_per_atom_of_its_element": {"Sr 4d": 0.32, "Y 4d": 0.64, "Se 4p": 0.024}}, "ground_state": {"method": "r²SCAN+rVV10", "program": "our DFT code", "energy_above_hull_meV_per_atom": 48, "magnetic_order": "none"}, "notes_on_the_results": {"notes": ["Part of Y 4d lies far down, among the s bands, which pull its lower mark down to −12.1 eV, and can pull its centre too, which comes out at −4.70 eV, so neither is given as a value.", "Within 1.5 eV of the Fermi level the density of states, per eV and atom and averaged over about 0.1 eV, is highest (0.67) at +1.40 eV. Unaveraged, it is under 0.002, as in a gap or a very light band, from about −2.29 to −0.54 eV.", "The remaining notes are on the crystal's structure and ground state.", "The ground state's Fermi level lies about 0.5 eV above a gap of about 1.7 eV, with 1 electron between them for every 15 atoms."]}, "run_times": {"this_property": ["Our DFT code, r²SCAN+rVV10 single point with density of states, 2 runs (15 atoms, 6×6×6 k-mesh, 10×10×10 k-mesh for the density of states): 55 to 67 s each on 16 vCPUs (Intel Xeon).", "Of these, the runs added for the analysis of the shells (methods run: r²SCAN+rVV10) used 15 vCPU-minutes.", "Of these, the runs added for the analysis of the Fermi level (methods run: r²SCAN+rVV10) used 18 vCPU-minutes.", "A calculation may also rest on runs that weren't added for it."]}}